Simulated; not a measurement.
{"formula": "Ca(VO)2(PO4)2·4H2O", "space_group": "P1", "property": "orbital make-up of the electronic states", "method": {"name": "r²SCAN+U (U = 1 eV on V), with Löwdin's projections of the states", "program": "our DFT code", "known_error": "In our tests on eleven compounds of Cr to Ni, VASP's U, which acts on other orbitals than our DFT code's, gave the d states 1 to 9 points more of the valence edge, in one made the lowest empty state another band's, and moved the d states' centre up by up to 0.4 eV and the anion's p down by up to 0.6 in the five where those were compared, while another choice of orbitals often changes a share by 10 to 60% of itself."}, "notes": ["Our DFT code projects the states on free atoms' orbitals, made orthogonal by Löwdin's method, and our own script averages over energy, so counts and shares are approximate.", "A shell's centre is the mean energy of the middle 80% of its filled states, over all its element's atoms, and its marks are the means around their 10% and 90% points. Its count includes its share of the bonds, so a formally empty shell has one too.", "What a shell has below the lowest energy that is counted, as in the 2s bands of N, O and F, is left out, so its count can be short.", "Energies are from the valence-band top, and states are counted down to −12 eV. A shell may have gaps between its marks, so its centre is a mean and needn't be a level. Weight in a distant band can pull a mark far out, and the centre too.", "The U lowers the filled states of the shell that it acts on and raises the empty ones, so these figures depend on its size.", "The shares of the highest filled and the lowest empty state are means over any states that are degenerate with them. Those within 0.3 eV can differ, since a flatter band nearby can outweigh that state.", "The rest of the states lies in shells that aren't named, such as most elements' outer s, or in no orbital, as between the atoms. Most metals' empty p shells aren't projected on, so their neighbours' counts and shares take in part of that weight.", "The empty d shell of Ca is projected on for the shares, and not for the counts.", "The d shell of Ca is wide enough to take in part of the neighbours' states, so its weight in the filled states can be too high.", "The remaining notes are on the crystal's structure and ground state.", "r²SCAN+U can choose the wrong magnetic order, or give one to a crystal that really has none.", "A U can give moments to a compound with one d electron that really has none, as it does the metal SrVO₃, and VO₂, whose ions really pair."], "caution": "The crystal's structure or ground state is in some doubt; see the notes after the results.", "values": {"filled_shells": {"V 3d": {"electrons_per_atom": 3.0, "centre_eV": -3.48, "lower_mark_eV": -6.7, "upper_mark_eV": -0.2}, "H 1s": {"electrons_per_atom": 0.4, "centre_eV": -8.59, "lower_mark_eV": -9.5, "upper_mark_eV": -5.8}, "P 3p": {"electrons_per_atom": 1.0, "centre_eV": -6.57, "lower_mark_eV": -7.5, "upper_mark_eV": -4.0}, "O 2p": {"electrons_per_atom": 5.0, "centre_eV": -4.58, "lower_mark_eV": -8.3, "upper_mark_eV": -2.4}}, "shares_within_0.3_eV_of_the_valence_band_top_percent": {"V 3d": 72, "O 2p": 25, "P 3p": 1, "the rest": 2}, "shares_within_0.3_eV_of_the_conduction_band_bottom_percent": {"V 3d": 71, "O 2p": 24, "Ca 3d": 1, "H 1s": 1, "the rest": 4}, "shares_of_the_highest_filled_state_percent": {"V 3d": 68, "O 2p": 31, "the rest": 1}, "shares_of_the_lowest_empty_state_percent": {"V 3d": 72, "O 2p": 22, "Ca 3d": 1, "the rest": 5}, "other_spins_edge_below_the_valence_band_top_eV": 1.48, "other_spins_edge_above_the_conduction_band_bottom_eV": 0.75, "top_and_bottom_have_opposite_spins": false}, "structure": {"cell": {"a": 6.343, "b": 6.34, "c": 6.599, "alpha": 107.06, "beta": 94.07, "gamma": 89.69}, "sites": [["Ca", "1a", -0.0139, -0.0087, -0.0114], ["V", "1a", 0.2022, 0.5293, 0.6233], ["V", "1a", 0.6919, 0.9619, 0.4438], ["H", "1a", 0.105, 0.5558, 0.0434], ["H", "1a", 0.2954, 0.7223, 0.1273], ["H", "1a", 0.3349, 0.213, 0.9181], ["H", "1a", 0.3435, 0.2817, 1.1697], ["H", "1a", 0.6017, 0.751, 0.9455], ["H", "1a", 0.5429, 0.9937, 0.0551], ["H", "1a", 0.8158, 0.4645, 0.1584], ["H", "1a", 0.832, 0.3973, 0.9085], ["P", "1a", 0.1925, 0.9972, 0.5222], ["P", "1a", 0.693, 0.4976, 0.5391], ["O", "1a", 0.1684, 0.8551, 0.6732], ["O", "1a", 0.196, 0.4569, 0.3707], ["O", "1a", 0.1979, 0.6583, 0.0023], ["O", "1a", 0.2219, 0.234, 0.6719], ["O", "1a", 0.3417, 0.1561, 0.0416], ["O", "1a", 0.381, 0.9239, 0.3871], ["O", "1a", 0.514, 0.5717, 0.691], ["O", "1a", 0.6488, 0.8797, 0.0658], ["O", "1a", 0.6643, 0.2572, 0.404], ["O", "1a", 0.702, 0.6322, 0.3789], ["O", "1a", 0.7367, 0.0217, 0.6969], ["O", "1a", 0.893, 0.3737, 0.0393], ["O", "1a", 0.8966, 0.5358, 0.6895], ["O", "1a", 0.9959, 0.9732, 0.3638]], "relaxed_in": "r²SCAN+U (U = 1 eV on V)", "starting_structure": "a measured one from the Crystallography Open Database"}, "ground_state": {"method": "r²SCAN+U", "program": "our DFT code", "energy_above_hull_meV_per_atom": 0, "magnetic_order": "ferromagnetic", "kind_of_order_is_decided_in_this_method": false}, "notes_on_the_results": {"notes": ["The remaining notes are on the crystal's structure and ground state.", "The magnetic order is undecided, since the lowest states are too close to rank with confidence.", "The electrons with a U may settle in several states, and this is the lowest that a search found in this cell."]}, "run_times": {"this_property": ["Our DFT code, r²SCAN+U single point with density of states, 2 runs (27 atoms, 4×4×4 k-mesh, 9×9×9 k-mesh for the density of states, spin-polarised): 3.6 to 5.1 min each on 16 vCPUs (AMD EPYC).", "Of these, the runs added for the analysis of the shells (methods run: r²SCAN+U) used 58 vCPU-minutes.", "Of these, the runs added for the analysis of the band edges (methods run: r²SCAN+U) used 81 vCPU-minutes.", "A calculation may also rest on runs that weren't added for it."]}}